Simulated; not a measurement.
{"formula": "Mn(C4H4N2)2(SeCN)2", "space_group": "C2/m", "property": "effective masses", "method": {"name": "r²SCAN+rVV10 without spin–orbit coupling or phonons, as the bare bands' conductivity masses, averaged over each edge's carriers at 300 K", "program": "The DFT code and BoltzTraP2 26.3.1", "known_error": "We have no test on magnets or on bands as narrow as its electrons' and holes', whose masses depend strongly on the functional, and whose real carriers often hop as small polarons."}, "notes": ["The layers lie in the ab plane.", "A carrier's mass is the harmonic mean over directions.", "The distance to the next band is the least at one k-point, among the states within 0.1 eV of the edge.", "The moments are held in their order, which a real crystal may have lost at 300 K. Another order, even of nearly the same energy, can halve or double a heavy mass.", "Values are capped at 50 mₑ. A heavier mass is only rough, and the interpolation's noise can make it far too light.", "The remaining notes are on the crystal's structure and ground state.", "Without a U, the gap in r²SCAN+rVV10 of a compound with moments on an open d shell can be several times too narrow.", "r²SCAN+rVV10 can choose the wrong magnetic order, or give one to a crystal that really has none."], "caution": "Some of these results are doubtful; see the notes after them.", "structure": {"cell": {"a": 10.308, "b": 10.465, "c": 6.937, "beta": 116.27}, "sites": [["Mn", "2a", 0, 0, 0], ["C", "4i", 0.2017, 0, 0.5041], ["C", "8j", 0.1186, 0.2329, 0.839], ["C", "8j", 0.2113, 0.3257, 0.829], ["N", "4i", 0.0956, 0, 0.3402], ["N", "8j", 0.157, 0.1568, 0.01], ["H", "8j", 0.0119, 0.2187, 0.7079], ["H", "8j", 0.1785, 0.3861, 0.6883], ["Se", "4i", 0.3677, 0, 0.7403]], "relaxed_in": "r²SCAN+rVV10", "starting_structure": "a measured one from the Crystallography Open Database"}, "values": {"electron_mass_mₑ": 4.0, "electron_masses_by_direction_mₑ": {"along b": 1.6, "at 13° from the normal to the bc plane": 12, "at 13° from c": 28}, "electron_mass_within_layers_mₑ": 2.8, "electron_density_of_states_mass_mₑ": 4.4, "effective_density_of_conduction_states_at_300_K_per_cm3": 2.3e+20, "distance_to_the_next_conduction_band_of_its_spin_eV": 0.17, "hole_mass_mₑ": 6.7, "hole_masses_by_direction_mₑ": {"at 19° from the normal to the ab plane": 2.3, "along b": "over 50", "at 19° from a": "over 50"}, "hole_mass_within_layers_mₑ": 35, "hole_density_of_states_mass_mₑ": 9.8, "effective_density_of_valence_states_at_300_K_per_cm3": 7.7e+20, "distance_to_the_next_valence_band_of_its_spin_eV": 0.15}, "ground_state": {"method": "r²SCAN+rVV10", "program": "dft", "energy_above_hull_meV_per_atom": 265, "magnetic_order": "antiferromagnetic"}, "notes_on_the_results": {"notes": ["Holes: 2.31 mₑ at 19° from the normal to the ab plane, 77 along b and 1900 at 19° from a, with a harmonic mean of 6.71. Within the layers the mass runs from 22.6 mₑ along a to 77 along b, with a harmonic mean of 34.9, or 31.1 with the heavier counted as 50. Their density-of-states mass, with all bands and valleys, is 9.77 mₑ. At the edge's own wavevector, the next band of its spin lies 0.24 eV lower. Among the states within 0.1 eV of the edge, that vertical distance falls to about 0.15 eV.", "The gap of these bands, 1.16 eV, is well under HSE06's, 2.50, so their edges may be other states than the real ones, or have other shapes.", "The magnetic cell is twice as large as the crystal's primitive cell. That folds the bands, so the next band can be the same one, brought from another wavevector.", "The remaining notes are on the crystal's structure and ground state.", "Its volume ends 5% smaller than in the measured structure from which it began. The calculation leaves out thermal and zero-point expansion."]}, "run_times": {"this_property": ["r²SCAN+rVV10 single point with band energies, 5 runs (54 atoms, 60 k-points, spin-polarised): from 42 s (bands at 30 k-points) to 2.9 min (bands at 220 k-points) on 16 vCPUs (AMD EPYC), summing to 9.1 min.", "BoltzTraP2, band interpolation and Boltzmann transport (54 atoms, 12 bands, 309 irreducible k-points): 5 s on 4 vCPUs (AMD EPYC).", "Together these used 2.4 vCPU-hours."]}}